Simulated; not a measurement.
{"material": "amorphous SiO₂/largely crystalline HfO₂ with an oxide layer of 50% Mg and 50% Rb", "family": "dipole layers between amorphous silica and largely crystalline hafnia", "design": {"dopant": "Rb", "codopant": "Mg", "share": 50}, "added_cations_1e14_per_cm2": {"Mg": 3.63, "Rb": 3.63}, "method": "Learned potentials made this structure. NEP89 quenched the two films, and PET-MAD relaxed them, and then, with every mass set to 25 u, melted the middle of the stack at 5000 K, held it at 3200 K for 4.5 ps, cooled it to 1400 K in 9 ps and then to 100 K, and relaxed it. r²SCAN at 500 eV (PAW, Γ point, dipole correction) then relaxed it for up to 12 steps, towards 0.12 eV/Å. Atoms tagged 0 stayed where the potentials put them, and those tagged 2 moved as one body. The undoped stacks' and crystalline oxides' values were calculated beforehand in the DFT code, with the same PAW files. A threshold shift is the vacuum step of a blank, which is the same stack with a layer of HfO₂, less this stack's.", "check_against_measurements": "This method missed its check: for six elements, differences between mean shifts were 0.32 V off, where 0.25 was allowed and predicting no change gives 0.44. That supports a large change's direction, and not its size. The other quantities are unchecked. No measured shift was compared for Rb.", "limits": "There is no silicon channel, gate metal or fixed charge, and the layer was put at the interface by hand. The potentials have no explicit long-range electrostatics. PET-MAD's energies favour large dipoles more than r²SCAN's do, so it probably exaggerates differences between layers. The slab's free faces can set its gap. The melt's height is fixed by an assumed volume for each oxide, which the added thickness mostly repeats.", "note": "This is one small glass. Its step scatters from glass to glass by 0.6 to 1.2 V, depending on the layer, so only the mean of many is a prediction. A state's shares are as the DFT code divides it among the atoms, and another division would give other shares.", "zero_of_the_shifts": "The blank only adds HfO₂ to HfO₂, which should shift nothing, yet its vacuum step lies 0.26 ± 0.05 V from that of the stack with no layer, for an unknown cause. So the zero of these shifts is unsure by about that much, and those from the blank were mostly more negative than the measured ones.", "threshold_shift_of_all_cells_V": {"mean": -1.329, "standard_error": 0.092, "cells": 126, "mean_from_the_stack_with_no_layer": -1.071}, "r2SCAN": {"vacuum_step_hafnia_less_silica_eV": -0.257, "slab_gap_eV": 3.994, "highest_filled_state_shares": {"Si": 0.0, "O": 0.94, "Hf": 0.06, "Rb": 0.0, "Mg": 0.0}, "lowest_empty_state_shares": {"Si": 0.0, "O": 0.4, "Hf": 0.6, "Rb": 0.0, "Mg": 0.0}, "threshold_shift_V": -2.048, "largest_force_left_eV_per_angstrom": 0.2, "dopants": {"Mg": {"effective_coordination_number": 4.25, "oxygen_bond_angstrom": 1.965, "share_of_its_oxygens_on_Si": 0.5, "share_of_its_oxygens_on_Hf": 0.56}, "Rb": {"effective_coordination_number": 7.39, "oxygen_bond_angstrom": 3.029, "share_of_its_oxygens_on_Si": 0.79, "share_of_its_oxygens_on_Hf": 0.31}}, "Si_O_Si_bridges": 42, "oxygens_on_one_Si": 12, "O_O_bonds": 0}, "structure_from_the_learned_potentials": {"cell_angstrom": [10.5, 10.5, 29.0], "elements": "Si O Si Si Si O O Si O O Si O O O O O Si O Si O O O O Si O Si Si O O O O Si O O O Si Si Si O O O Si Si Si Si O Si O O O O O O Si O O Si O O O O O O O O O Si O O Si O O Hf Hf O O O O Hf O Hf O O O O O O O Hf O O O O Hf Hf O O O Hf Hf O O Hf Hf O O O Hf O O O O O O O Hf Hf O Hf O O O O O O O O Hf O Hf O Hf Hf O O Hf O Hf O Hf O Hf Hf O Rb Rb O O O O Rb O Rb Mg O Mg Mg Mg", "tags": "00010100000110000111010101100011010000111011011010101100001101001110101121222121112211121121222212212221221122112221221111221112121121122122111111111111111111", "positions_angstrom": [[4.517, 4.554, 6.443], [3.075, 4.313, 7.136], [4.161, 9.939, 6.46], [7.374, 7.907, 12.712], [8.043, 7.101, 6.526], [4.009, 0.529, 10.568], [4.951, 3.144, 5.786], [3.866, 0.668, 8.941], [1.1, 3.578, 8.803], [8.564, 9.489, 8.891], [5.426, 1.963, 6.803], [9.559, 0.037, 11.227], [9.966, 0.476, 13.837], [9.339, 2.092, 8.531], [1.422, 2.11, 6.696], [8.844, 5.83, 5.929], [1.598, 0.598, 7.276], [6.795, 9.134, 13.521], [3.148, 0.714, 12.023], [8.014, 8.433, 11.279], [9.036, 8.365, 6.588], [5.189, 4.422, 12.027], [6.899, 2.22, 7.369], [9.143, 5.728, 14.258], [2.257, 0.732, 8.755], [6.113, 5.488, 11.338], [9.129, 9.198, 10.379], [7.51, 6.721, 8.023], [4.508, 1.939, 8.157], [8.569, 0.456, 6.634], [1.629, 6.76, 12.023], [0.249, 7.459, 11.625], [5.689, 4.797, 7.55], [9.727, 6.205, 11.457], [2.621, 10.382, 6.241], [6.006, 6.187, 8.322], [9.541, 4.578, 6.645], [8.461, 1.982, 7.15], [2.507, 7.326, 14.443], [5.587, 6.018, 9.866], [10.484, 8.27, 10.23], [9.264, 9.726, 7.424], [5.438, 2.352, 15.969], [1.769, 6.204, 13.635], [1.624, 3.633, 7.25], [1.587, 0.181, 12.019], [0.09, 10.273, 12.516], [5.227, 0.574, 5.988], [6.251, 6.806, 12.279], [0.638, 4.596, 6.385], [2.505, 4.82, 13.486], [5.017, 7.252, 7.601], [0.008, 8.638, 12.75], [3.776, 10.454, 14.798], [9.304, 4.631, 8.278], [4.519, 5.859, 5.452], [5.155, 7.275, 5.975], [0.322, 10.137, 7.469], [4.258, 9.151, 15.737], [3.967, 10.325, 13.161], [6.736, 7.377, 5.591], [0.145, 5.972, 18.519], [4.384, 8.617, 5.553], [4.37, 9.854, 8.1], [7.553, 4.806, 10.965], [9.837, 3.638, 10.752], [9.02, 4.777, 11.605], [8.979, 3.137, 6.128], [2.274, 0.156, 15.206], [10.008, 3.449, 9.163], [4.994, 2.281, 17.557], [8.922, 4.455, 13.194], [3.889, 2.974, 22.028], [2.008, 1.469, 19.458], [9.132, 1.563, 21.543], [3.891, 1.602, 23.502], [2.142, 4.092, 21.726], [5.736, 4.823, 17.643], [0.39, 2.977, 22.023], [9.956, 0.73, 17.387], [5.834, 1.57, 19.392], [4.079, 5.733, 19.219], [5.638, 1.563, 21.542], [3.887, 6.861, 23.473], [9.138, 8.595, 18.267], [0.266, 0.314, 19.693], [7.641, 9.801, 16.329], [2.144, 9.348, 21.714], [3.722, 4.028, 18.086], [7.598, 0.482, 19.139], [7.39, 4.422, 23.547], [0.38, 2.832, 19.853], [3.886, 4.419, 23.548], [0.393, 8.232, 21.994], [5.638, 5.57, 23.112], [9.138, 4.089, 21.731], [2.324, 4.843, 16.91], [3.896, 9.658, 23.532], [9.143, 0.307, 23.12], [2.17, 6.64, 19.362], [5.638, 4.09, 21.736], [0.392, 4.422, 23.541], [7.392, 8.228, 21.998], [7.674, 4.276, 17.16], [0.389, 6.862, 23.466], [5.635, 6.817, 21.52], [7.382, 2.86, 19.831], [5.941, 6.451, 19.164], [5.647, 9.346, 21.717], [2.142, 6.821, 21.516], [8.511, 5.299, 15.682], [5.257, 10.3, 18.721], [7.387, 1.604, 23.504], [0.394, 9.659, 23.532], [0.392, 1.603, 23.493], [9.168, 7.03, 19.412], [3.894, 8.229, 21.996], [7.387, 6.862, 23.475], [0.747, 4.117, 18.058], [2.447, 10.355, 18.376], [3.736, 8.112, 19.851], [0.564, 8.036, 19.899], [9.134, 6.818, 21.517], [7.396, 9.659, 23.537], [5.681, 7.797, 17.748], [3.915, 2.566, 19.844], [8.362, 7.044, 13.706], [2.141, 5.57, 23.105], [0.177, 8.971, 16.182], [7.387, 2.976, 22.029], [9.302, 3.285, 17.815], [3.987, 8.986, 18.073], [9.139, 5.57, 23.107], [2.17, 7.929, 17.674], [7.287, 7.925, 19.915], [5.645, 0.308, 23.121], [2.146, 1.565, 21.541], [9.183, 1.651, 19.235], [9.142, 9.347, 21.715], [2.145, 0.308, 23.118], [7.832, 5.665, 18.733], [0.518, 9.383, 18.246], [9.407, 10.336, 15.745], [4.543, 3.409, 15.186], [1.286, 2.722, 14.828], [2.864, 4.746, 10.551], [2.079, 4.63, 19.409], [2.089, 2.539, 17.805], [7.022, 2.695, 16.026], [0.235, 5.979, 14.264], [6.854, 1.234, 12.309], [5.151, 0.884, 15.196], [4.862, 6.253, 15.208], [4.004, 3.68, 13.343], [3.19, 2.237, 12.417], [7.212, 9.278, 18.288], [6.165, 9.532, 15.254], [1.988, 8.615, 15.658]]}, "structure_after_r2SCAN": {"cell_angstrom": [10.5, 10.5, 29.0], "elements": "Si O Si Si Si O O Si O O Si O O O O O Si O Si O O O O Si O Si Si O O O O Si O O O Si Si Si O O O Si Si Si Si O Si O O O O O O Si O O Si O O O O O O O O O Si O O Si O O Hf Hf O O O O Hf O Hf O O O O O O O Hf O O O O Hf Hf O O O Hf Hf O O Hf Hf O O O Hf O O O O O O O Hf Hf O Hf O O O O O O O O Hf O Hf O Hf Hf O O Hf O Hf O Hf O Hf Hf O Rb Rb O O O O Rb O Rb Mg O Mg Mg Mg", "tags": "00010100000110000111010101100011010000111011011010101100001101001110101121222121112211121121222212212221221122112221221111221112121121122122111111111111111111", "positions_angstrom": [[4.517, 4.554, 6.443], [3.075, 4.313, 7.136], [4.161, 9.939, 6.46], [7.616, 7.97, 12.678], [8.043, 7.101, 6.526], [4.172, 0.617, 10.507], [4.951, 3.144, 5.786], [3.866, 0.668, 8.941], [1.1, 3.578, 8.803], [8.564, 9.489, 8.891], [5.426, 1.963, 6.803], [9.881, 0.081, 11.05], [10.318, 0.572, 13.618], [9.339, 2.092, 8.531], [1.422, 2.11, 6.696], [8.844, 5.83, 5.929], [1.598, 0.598, 7.276], [7.1, 9.146, 13.584], [3.45, 0.831, 11.994], [8.246, 8.509, 11.264], [9.036, 8.365, 6.588], [5.497, 4.449, 11.985], [6.899, 2.22, 7.369], [9.578, 5.885, 14.166], [2.257, 0.732, 8.755], [6.324, 5.597, 11.323], [9.32, 9.227, 10.304], [7.51, 6.721, 8.023], [4.508, 1.939, 8.157], [8.569, 0.456, 6.634], [1.999, 6.889, 11.751], [0.561, 7.502, 11.414], [5.689, 4.797, 7.55], [10.129, 6.181, 11.277], [2.621, 10.382, 6.241], [6.006, 6.187, 8.322], [9.541, 4.578, 6.645], [8.461, 1.982, 7.15], [2.974, 7.549, 14.101], [5.676, 6.047, 9.875], [10.65, 8.291, 10.036], [9.264, 9.726, 7.424], [6.079, 2.635, 15.755], [2.18, 6.4, 13.385], [1.624, 3.633, 7.25], [1.941, 0.183, 11.942], [0.42, 10.308, 12.329], [5.227, 0.574, 5.988], [6.43, 6.934, 12.239], [0.638, 4.596, 6.385], [2.841, 4.97, 13.311], [5.017, 7.252, 7.601], [0.306, 8.679, 12.54], [4.385, 10.771, 14.655], [9.304, 4.631, 8.278], [4.519, 5.859, 5.452], [5.155, 7.275, 5.975], [0.322, 10.137, 7.469], [4.75, 9.408, 15.549], [4.478, 10.554, 13.02], [6.736, 7.377, 5.591], [0.884, 6.388, 18.274], [4.384, 8.617, 5.553], [4.37, 9.854, 8.1], [7.813, 5.061, 10.958], [9.869, 3.587, 10.751], [9.27, 4.871, 11.577], [8.979, 3.137, 6.128], [2.882, 0.525, 15.046], [10.008, 3.449, 9.163], [5.682, 2.665, 17.346], [9.308, 4.566, 13.165], [4.655, 3.421, 21.715], [2.768, 1.938, 19.151], [9.898, 2.01, 21.229], [4.657, 2.049, 23.189], [2.908, 4.539, 21.412], [6.401, 5.263, 17.369], [1.156, 3.424, 21.71], [10.65, 1.054, 17.071], [6.573, 1.956, 19.106], [4.818, 6.122, 19.004], [6.404, 2.01, 21.229], [4.653, 7.309, 23.16], [9.883, 9.053, 17.999], [1.047, 0.746, 19.372], [8.226, 10.161, 16.161], [2.91, 9.796, 21.401], [4.451, 4.451, 17.797], [8.368, 0.899, 19.077], [8.156, 4.869, 23.233], [1.105, 3.263, 19.549], [4.652, 4.867, 23.235], [1.159, 8.679, 21.681], [6.404, 6.017, 22.798], [9.904, 4.536, 21.418], [3.081, 5.35, 16.645], [4.662, 10.105, 23.219], [9.909, 0.754, 22.806], [2.919, 7.021, 19.085], [6.404, 4.537, 21.423], [1.158, 4.869, 23.228], [8.158, 8.676, 21.685], [8.296, 4.474, 17.143], [1.155, 7.309, 23.153], [6.401, 7.264, 21.207], [8.07, 3.376, 19.184], [6.64, 6.914, 18.818], [6.413, 9.794, 21.404], [2.908, 7.269, 21.202], [9.116, 5.553, 15.652], [6.072, 10.704, 18.338], [8.153, 2.051, 23.19], [1.16, 10.106, 23.219], [1.158, 2.05, 23.18], [9.891, 7.454, 19.105], [4.66, 8.676, 21.682], [8.153, 7.309, 23.161], [1.477, 4.563, 17.727], [3.227, 10.791, 18.137], [4.565, 8.508, 19.54], [1.311, 8.465, 19.598], [9.9, 7.265, 21.203], [8.162, 10.106, 23.224], [6.405, 8.222, 17.314], [4.656, 2.987, 19.567], [8.676, 7.079, 13.54], [2.907, 6.017, 22.791], [0.878, 9.214, 15.94], [8.153, 3.423, 21.716], [10.132, 3.612, 17.455], [4.692, 9.428, 17.804], [9.905, 6.017, 22.794], [2.904, 8.33, 17.43], [8.006, 8.362, 19.596], [6.411, 0.755, 22.808], [2.912, 2.013, 21.227], [9.989, 2.026, 18.881], [9.908, 9.794, 21.402], [2.911, 0.755, 22.805], [8.531, 6.09, 18.484], [1.303, 9.776, 17.963], [10.008, 10.502, 15.569], [5.116, 3.673, 15.028], [1.488, 2.881, 14.608], [3.108, 4.569, 10.47], [2.816, 5.014, 19.103], [2.807, 2.973, 17.481], [7.657, 3.0, 15.803], [0.648, 6.227, 14.028], [7.366, 1.327, 12.5], [5.751, 1.152, 15.055], [5.3, 6.433, 14.912], [4.301, 3.773, 13.29], [3.388, 2.36, 12.367], [7.964, 9.756, 18.12], [6.716, 9.338, 15.439], [2.674, 8.822, 15.41]]}, "run_times": ["melt and quench of 2 cells with the learned potential PET-MAD, 64 runs (158 atoms): 4,064 to 5,571 s each on 4 vCPUs (AMD EPYC).", "r²SCAN relaxation, 126 runs (158 atoms): 115 to 1,168 s each on 16 vCPUs (AMD EPYC, Intel Xeon).", "HSE06 single point, 4 runs (158 atoms): 514 to 966 s each on 16 vCPUs (AMD EPYC, Intel Xeon)."]}